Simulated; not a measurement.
{"formula": "Y2PtCu", "space_group": "Pmn2_1", "property": "plasma frequency and Fermi velocity", "method": {"name": "r²SCAN", "program": "The DFT code and BoltzTraP2 26.3.1", "known_error": "In our tests on 28 metals, its plasma frequencies missed the measured ones by 13% in the median and were mostly too high, most of all in the magnets Fe and FeSn, at 1.7 and 2.6 times the measured."}, "notes": ["BoltzTraP2 interpolated the bands from 520 irreducible k-points. The sums over the Fermi surface are at 300 K, without spin–orbit coupling. The plasma frequency is Drude's, unscreened. All electrons are taken to have one mean free path λ, which isn't calculated. Correlations that make electrons heavier are left out."], "values": {"plasma_frequency_eV": 3.42, "rms_fermi_velocity_1e5_m_per_s": 3.86, "resistivity_times_mean_free_path_1e-16_ohm_m2": 17.0, "lowest_plasma_frequency_eV": 3.09, "highest_plasma_frequency_eV": 3.69, "resistivity_times_mean_free_path_along_best_axis_1e-16_ohm_m2": 14.0, "resistivity_times_mean_free_path_along_worst_axis_1e-16_ohm_m2": 21.6}, "structure": {"cell": {"a": 4.452, "b": 7.141, "c": 5.491}, "sites": [["Y", "2a", 0, 0.0627, 0], ["Y", "2a", 0, 0.5706, 0.2239], ["Pt", "2a", 0, 0.2161, 0.4973], ["Cu", "2a", 0, 0.7105, 0.7275]], "relaxed_in": "r²SCAN", "starting_structure": "a calculated one from the Open Quantum Materials Database"}, "ground_state": {"method": "r²SCAN", "program": "dft", "energy_above_hull_meV_per_atom": 0, "magnetic_order": "none"}, "notes_on_the_results": {"notes": ["The plasma frequency is 3.69 eV along b, 3.46 along a and 3.09 along c, with a root mean square of 3.42. On their own k-mesh, these sums have 0.66 states per eV and atom at the Fermi level.", "The resistivity times λ is 14.0 × 10⁻¹⁶ Ω m² along b, 17.1 along a and 21.6 along c, with a harmonic mean of 17.0."]}, "run_times": {"this_property": ["r²SCAN single point with band energies (8 atoms, 240 k-points, bands at 84 k-points): 48 s on 4 vCPUs (AMD EPYC).", "r²SCAN single point with band energies, 4 runs (8 atoms, 240 k-points): from 12 s (bands at 210 k-points) to 27 s (bands at 320 k-points) on 16 vCPUs (AMD EPYC), summing to 75 s.", "BoltzTraP2, band interpolation and Boltzmann transport, 3 runs (8 atoms, 6 bands): from 4 s (84 irreducible k-points) to 6 s (520 irreducible k-points) on 4 vCPUs (AMD EPYC), summing to 14 s.", "Together these used 24 vCPU-minutes."]}}